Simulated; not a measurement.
{"formula": "HgIn2Te4", "space_group": "I-4", "property": "the gap in a hybrid made for molecules, with unscreened exchange at long range", "method": {"name": "a long-range corrected hybrid, starting from the crystal as relaxed in r²SCAN+rVV10", "program": "dft", "settings": {"hybrid": "CAM-B3LYP"}, "run_in": "CAM-B3LYP", "as_run": ["The DFT code calculated the crystal as relaxed in r²SCAN+rVV10, with no atom moved, in CAM-B3LYP, which has 19% exact exchange at short range and 65% at long range, with parameters fitted to molecules."], "in_general": "CAM-B3LYP (Yanai et al., 2004) and LC-ωPBE (Vydrov and Scuseria, 2006) lack a crystal's screening. Spin–orbit coupling and zero-point motion are left out. Allowing for those, in our tests CAM-B3LYP's gaps were 1 to 3 eV too wide in semiconductors and main-group oxides, and LC-ωPBE's 4 to 5, reaching 5 and 7 with partly filled d shells. CAM-B3LYP was within about 1 eV in alkali halides and alkaline-earth fluorides. The DFT code gives the levels and the moments. Our own scripts find the band edges, taking levels between the k-mesh's points from a like hybrid of shorter range.", "caveats": ["Spin–orbit coupling, which is left out, may narrow this gap. In our tests on 257 tellurides, pooled over methods from PBE and r²SCAN to hybrids and G₀W₀, it took 0.2 eV off the gap in the median, and up to 0.6.", "Two orderings of Hg and In have been reported. This is the one in I-4, and the one in I-42m is calculated apart."]}, "notes": ["The DFT code calculated the crystal as relaxed in r²SCAN+rVV10, with no atom moved, in CAM-B3LYP, which has 19% exact exchange at short range and 65% at long range, with parameters fitted to molecules."], "structure": {"cell": {"a": 6.284, "c": 12.457}, "sites": [["Hg", "2a", 0, 0, 0], ["In", "2b", 0, 0, 0.5], ["In", "2c", 0, 0.5, 0.25], ["Te", "8g", 0.2221, 0.2732, 0.6383]], "relaxed_in": "r²SCAN+rVV10", "starting_structure": "a measured one from the Crystallography Open Database"}, "values": {"band_gap_by_CAM-B3LYP_in_eV": 3.51}, "notes_on_the_results": {"notes": ["Band gap (CAM-B3LYP): 3.51 eV, direct, at Γ. Spin–orbit coupling, which is left out, may narrow this gap. In our tests on 257 tellurides, pooled over methods from PBE and r²SCAN to hybrids and G₀W₀, it took 0.2 eV off the gap in the median, and up to 0.6. r²SCAN+rVV10's own gap is 0.96 eV, and direct."]}, "run_times": {"this_calculation": ["CAM-B3LYP single point (7 atoms, 75 k-points): 38 s on 16 vCPUs (AMD EPYC).", "The DFT code, double-range-separated hybrid single point with band energies (7 atoms, 75 k-points, bands at 2 k-points): 83 s on 16 vCPUs (AMD EPYC).", "Together these used 32 vCPU-minutes."]}}